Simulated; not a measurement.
{"formula": "MoMnP", "space_group": "Pnma", "property": "magnetic ground state among collinear orders", "method": {"name": "r²SCAN", "program": "dft", "known_error": "On metals of V to Ni other than oxides and halides in our tests, it told rightly whether a magnet has a net moment or is an antiferromagnet in 82 of 96, made strong magnets' net moments 14% too large on average, and gave moments to 13 of 22 that have no magnetic order. Its competing phases and elements may have used any of our builds. Put on one zero, their energies agreed within 0.13 meV per atom in nine of ten, but about one magnetic run in fifty ended in another state."}, "notes": ["The moments are spins alone, and a site's is that within a sphere whose radius is about 0.4 of its atom's shortest bond.", "Plain r²SCAN's moments in the antiferromagnetic metals that we tested were about right where the measured ones are large, but 1 to 2 μB too high where those are about 2 μB or less. Plain r²SCAN also gives moments, small or large, to many metals that have no magnetic order."], "caution": "Some of these results are doubtful; see the notes after them.", "structure": {"cell": {"a": 5.844, "b": 3.699, "c": 7.053}, "sites": [["Mo", "4c", 0.0412, 0.25, 0.1687], ["Mn", "4c", 0.1385, 0.25, 0.5544], ["P", "4c", 0.2524, 0.25, 0.8664]], "relaxed_in": "r²SCAN", "starting_structure": "a calculated one, made by putting other elements into a structure from the Materials Project or the Crystallography Open Database and relaxing it with the learned potential PET-OMat"}, "values": {"magnetic_order": "antiferromagnetic", "kind_of_order_is_decided_in_this_method": true, "net_moment_μB_per_formula_unit": 0.0, "site_moments_μB": {"Mo": [0.4, -0.4], "Mn": [2.31, -2.31]}, "list_of_orders": [{"order": "the ground state's order (spins opposed in none of the Mn–Mn pairs at 2.56 Å, none at 3.71 Å and all at 4.00 Å)", "energy_meV_per_magnetic_atom": -64}, {"order": "spins opposed in none of the Mn–Mn pairs at 2.56 Å, none at 3.71 Å and half at 4.00 Å", "energy_meV_per_magnetic_atom": -4.0}, {"order": "parallel spins", "energy_meV_per_magnetic_atom": 0}, {"order": "spins opposed in all of the Mn–Mn pairs at 2.56 Å, none at 3.71 Å and all at 4.00 Å", "energy_meV_per_magnetic_atom": 11.0}]}, "ground_state": {"method": "r²SCAN", "program": "dft", "energy_above_hull_meV_per_atom": 9}, "notes_on_the_results": {"notes": ["By their coarse meshes of k-points, the list's energies can be several meV off.", "Spins are parallel out to 3.70 Å, and opposed in all of the Mn–Mn pairs at 4.02 Å and in all at 4.19 Å. The spins form (100) layers 1.3 to 1.6 Å apart, two up and two down.", "This is the lowest state found from 19 collinear starts. The list's distances and energies, per Mn, are from rougher runs with fewer k-points, on the structure relaxed from parallel spins. With the two compared states relaxed and with the full k-points, this state lies 78 meV per Mn below parallel spins. The list leaves out further states, from +14.9 up."]}}